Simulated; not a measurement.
{"formula": "C6H5BF2O2", "space_group": "P2_1/c", "property": "refractive index and optical absorption", "method": {"name": "r²SCAN+rVV10 by independent particles, moved to HSE06's gap, without excitons, local fields, phonons or spin–orbit coupling", "program": "dft", "known_error": "In our tests on three crystals of molecules or rare-gas atoms the refractive index was 6 to 9% too high, partly because their relaxed cells are denser than the measured ones."}, "notes": ["Local fields, which are strong in a molecule or a molecular ion, would lower the index most along its bonds, and can halve the birefringence, though they hardly changed a carbonate's.", "The onsets rest on HSE06's gap, which is too narrow in such crystals, and leave out excitons, which lower a real edge and so take back much of that error, or reverse it. In our two tests, that gap lay 0.3 and 0.4 eV above the measured edge of absorption.", "Coordinates of k are in the reciprocal axes of the conventional cell.", "The remaining notes are on the crystal's structure and ground state.", "In a crystal of molecules, the gap in r²SCAN+rVV10 was typically 35 to 45% narrower than by G₀W₀ in our tests."], "structure": {"cell": {"a": 3.976, "b": 5.085, "c": 30.265, "beta": 92.37}, "sites": [["C", "4e", 0.0475, 0.2623, 0.328], ["C", "4e", 0.0189, 0.7331, 0.1277], ["C", "4e", 0.0866, 0.5798, 0.2019], ["C", "4e", 0.2081, 0.5294, 0.1109], ["C", "4e", 0.2771, 0.1238, 0.6859], ["C", "4e", 0.3369, 0.1546, 0.6417], ["H", "4e", 0.0435, 0.595, 0.2369], ["H", "4e", 0.2036, 0.0777, 0.8172], ["H", "4e", 0.29, 0.608, 0.5464], ["H", "4e", 0.4812, 0.2278, 0.5162], ["H", "4e", 0.4904, 0.1843, 0.1306], ["B", "4e", 0.3015, 0.5056, 0.0613], ["O", "4e", 0.3189, 0.7182, 0.0336], ["O", "4e", 0.385, 0.2355, 0.5456], ["F", "4e", 0.1157, 0.0869, 0.901], ["F", "4e", 0.4138, 0.2015, 0.2155]], "relaxed_in": "r²SCAN+rVV10", "starting_structure": "a measured one from the Crystallography Open Database"}, "values": {"refractive_index_at_long_wavelengths": 1.7, "electronic_permittivity": 2.89, "refractive_index_at_589_nm": 1.74, "refractive_index_at_589_nm_by_polarisation": {"nearly perpendicular to the bc plane": 1.58, "along b": 1.75, "at 9° from c": 1.87}, "birefringence_at_long_wavelengths": 0.258, "birefringence_at_589_nm": 0.288, "abbe_number": 25, "onset_of_direct_absorption_at_1_per_μm_eV": 4.58, "onset_above_band_gap_eV": 0.0, "onset_of_direct_absorption_at_10_per_μm_eV": 4.62, "direct_absorption_at_589_nm_per_μm": 0, "efficiency_of_an_ideal_solar_cell_0.5_μm_thick_by_direct_absorption_percent": 0.0}, "ground_state": {"method": "r²SCAN+rVV10", "program": "dft", "energy_above_hull_meV_per_atom": 292, "magnetic_order": "none"}, "notes_on_the_results": {"notes": ["Every transition is moved up by 0.82 eV, which makes the least direct gap 4.58 eV, as in HSE06. That is also its band gap.", "The transition across r²SCAN+rVV10's least direct gap, at the zone-boundary point k = (0.5, 0.5, 0), is allowed: its Kane energy 2|p|²/m is 1.03 eV, as a mean over polarisations. Several states lie at each end, and the Kane energy is summed over those at one end.", "Some polarisation reaches 1 per μm at 4.58 eV, and at 5.21 eV all of them do, a spread of 0.63 eV. The first polarisation lies along b and the last at 42° from a, 90° apart.", "Up to 12 eV, the mean ε₂, smoothed by 0.1 eV, has peaks of 4.5 at 5.9 eV, 3.0 at 6.6 eV, 0.58 at 8.2 eV and 1.3 at 10.2 eV.", "The remaining notes are on the crystal's structure and ground state.", "Its volume ends 6% smaller than in the measured structure from which it began. The calculation leaves out thermal and zero-point expansion.", "Another structure of this formula, in space group P2_1/c too, made of separate C₆H₅BO₂F₂ molecules whose atoms are bonded differently, lies 6 meV per atom below the crystal."]}, "run_times": {"this_property": ["HSE06 single point with band energies (64 atoms, 18 k-points, bands at 6 k-points): 28 s on 32 vCPUs (Intel Xeon).", "r²SCAN+rVV10 single point with independent-particle optics (64 atoms, 36 k-points, 267 bands, k·p interpolation between the k-points): 75 s on 16 vCPUs (Intel Xeon).", "r²SCAN+rVV10 single point with independent-particle optics (64 atoms, 36 k-points, 1 k-point for the optics, 95 empty bands): 34 s on 16 vCPUs (AMD EPYC).", "Together these used 44 vCPU-minutes."]}}